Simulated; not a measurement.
{"material": "amorphous Mo₅₀Si₅₀", "nominal_atomic_percent": {"Mo": 50.0, "Si": 50.0}, "how_its_cells_were_made": "The learned potential PET-MAD-S 1.6 cooled 6 melts of about 100 atoms (starting temperature 2000 to 2300 K) at 22 to 25 K/ps, with its pressure corrected to DFT's, to 45% of their starting temperature, and then to 300 K in a few ps. VASP, in r²SCAN at one k-point, without spin, then relaxed each glass's atoms and volume at 0 K. So fast a quench leaves more disorder than a real glass has, and the composition may really crystallise or unmix.", "cell": "Number 2 of 6. One cell's values scatter about the glass's.", "atoms_in_the_cell": {"Mo": 50, "Si": 50}, "structure": {"method": "A learned potential's quench, relaxed in r²SCAN by VASP.", "cubic_cell_side_angstrom": 11.334, "positions_angstrom": {"Mo": [[1.93, 4.6, 11.16], [6.51, 1.31, 6.92], [4.18, 9.75, 3.86], [2.11, 10.79, 5.54], [1.6, 2.92, 1.76], [2.28, 2.16, 5.91], [7.97, 6.64, 3.96], [8.57, 4.76, 1.36], [0.29, 5.52, 2.31], [2.95, 2.25, 10.51], [2.08, 8.85, 10.66], [10.38, 7.65, 4.38], [1.5, 9.37, 8.02], [2.36, 7.77, 5.54], [11.15, 2.87, 7.3], [3.71, 4.76, 8.8], [5.28, 4.94, 4.08], [1.3, 0.17, 0.82], [10.31, 10.56, 4.18], [6.64, 9.67, 10.83], [1.62, 4.95, 6.98], [7.46, 7.16, 0.81], [8.31, 7.85, 9.33], [8.38, 9.31, 2.33], [7.24, 2.26, 2.44], [5.78, 6.52, 10.11], [7.26, 10.16, 7.64], [9.9, 5.06, 5.61], [8.92, 2.23, 5.08], [0.49, 3.36, 4.36], [7.54, 1.22, 9.55], [9.4, 3.43, 9.81], [4.56, 7.81, 1.2], [6.66, 3.97, 8.8], [9.86, 0.79, 8.43], [3.51, 0.56, 7.8], [9.76, 9.02, 7.18], [9.85, 5.71, 8.08], [7.24, 4.66, 6.19], [5.63, 1.43, 0.1], [4.16, 3.4, 1.78], [4.41, 3.35, 6.56], [0.12, 8.73, 1.71], [10.35, 6.3, 10.97], [9.84, 1.76, 0.63], [2.76, 1.13, 3.47], [5.73, 7.85, 5.74], [11.12, 10.58, 10.19], [1.31, 6.49, 9.18], [3.61, 7.49, 8.19]], "Si": [[8.06, 5.52, 10.2], [6.23, 8.08, 3.11], [10.9, 8.21, 9.27], [7.92, 4.23, 3.79], [4.99, 2.23, 8.96], [0.29, 4.33, 9.27], [5.66, 5.96, 7.64], [8.62, 3.03, 7.47], [1.33, 10.36, 3.24], [5.73, 5.46, 1.43], [6.33, 2.65, 4.77], [5.43, 11.13, 9.16], [10.94, 3.95, 0.46], [4.41, 8.93, 10.19], [3.51, 0.94, 1.14], [1.24, 6.91, 0.45], [3.07, 5.66, 1.89], [10.14, 10.82, 1.46], [0.01, 1.13, 5.37], [9.94, 3.21, 2.76], [8.75, 10.32, 9.66], [0.35, 9.26, 5.75], [0.94, 0.5, 7.65], [4.94, 4.04, 10.85], [5.84, 10.02, 1.83], [5.17, 0.88, 2.8], [11.27, 1.22, 2.81], [9.43, 8.74, 0.06], [6.27, 10.51, 5.23], [2.39, 11.1, 9.83], [9.62, 7.03, 2.05], [8.18, 7.05, 6.59], [3.39, 6.61, 10.66], [0.21, 7.14, 6.87], [3.84, 5.79, 6.0], [8.26, 9.01, 5.03], [0.39, 1.87, 10.17], [2.19, 2.8, 8.28], [3.11, 3.61, 4.05], [7.84, 0.22, 0.96], [7.45, 3.05, 0.02], [0.87, 5.79, 4.74], [8.97, 0.01, 6.22], [7.87, 0.14, 3.67], [4.42, 0.77, 5.38], [4.05, 7.14, 3.77], [5.95, 8.29, 8.37], [1.62, 7.47, 3.21], [2.82, 9.61, 1.59], [3.93, 9.55, 6.78]]}}, "density": {"method": "The volume that VASP's r²SCAN gave after the learned potential's quench.", "known_error": "Against 31 measured amorphous metals it was 3% high on average, and its root-mean-square error in a change was 9%.", "g_per_cm3": 7.07}, "resistivity": {"method": "Calculated by the Kubo–Greenwood formula, in r²SCAN without spin, by our plane-wave PAW DFT code, at 500 eV on a shifted 3×3×3 mesh. The formula's delta function is broadened to a half-width of 0.1 eV at 1/e of its height. The conductivity is averaged over the axes. The structure is VASP's relaxed one, with no thermal motion, so the temperature enters only by the Fermi function. Spin–orbit coupling, localisation beyond the cell, and a real sample's impurities, voids and surfaces are left out.", "known_error": "It narrowly missed our bar on 93 measured amorphous metals with under 40% of Mn, Fe and Co. It was about 10% low on average, and the root-mean-square error of the logarithm was 26% (32% among films), against 53% for one constant. By a split made afterwards, the 71 that are based on transition metals give 21% against 28%, with 83% of clearly different pairs in the right order, where our bar is 85%. All ten that measure over 300 µΩ cm came out at 0.4 to 0.7 of that. Only one of the 93 held nitrogen, and none was a boride or phosphide of an early transition metal.", "at_300_k_microohm_cm": 228.0, "at_other_broadenings_microohm_cm": {"0.05 eV": 214.0, "0.2 eV": 226.0, "0.4 eV": 206.0}, "notes_on_the_results": {"cautions": ["The ten checked alloys that were calculated at over 200 µΩ cm came out at 0.5 to 1.4 of their measured values, and mostly too low."]}}, "density_of_states": {"method": "Our sums over the same levels, in r²SCAN without spin, by our plane-wave PAW DFT code, each broadened by exp(−x²/s²) with s = 0.15 eV, and counting both spins.", "known_error": "It wasn't checked against measurements. A measured Sommerfeld coefficient is larger than the bare one, by the electrons' coupling to vibrations and spins.", "at_the_fermi_level_per_ev_and_atom": 0.51}, "run_times": ["r²SCAN ground state and Kubo–Greenwood sums in our DFT code (100 atoms): 138 s on 16 vCPUs (AMD EPYC)."]}